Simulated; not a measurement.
{"formula": "Mn", "space_group": "P4_132", "property": "surface energy and work function", "of": {"face": "(1 1 0)", "terminations": ["2 Mn, with Mn at 0.48 Å beneath it as cut", "Mn, with 2 Mn at 0.34 Å beneath it as cut"]}, "method": {"name": "r²SCAN on a slab", "program": "dft", "known_error": "In our r²SCAN tests on four faces of Fe and Ni, work functions were 0.25 to 1.0 eV too low, and Fe's mean surface energy matched measurement; other magnets' are untested."}, "notes": ["The slab was started in the crystal's magnetic order, and no other was tried at the face.", "The surface stress is rough: in our test on one face of a metal, it went from 0.8 to 1.9 N/m with the mesh and the thickness.", "The moments are sizes, for each element's outermost atoms, however deep those lie. Each is within a sphere whose radius is about 0.4 of its atom's shortest bond, so a change in that bond at the face changes the value by that alone.", "The cut breaks 52.3 Mn–Mn (2.49 to 2.88 Å) bonds per nm², for the two new faces together.", "The slab's two sides differ, so its energy and stress are their means, and any pair of numbers is in the order of the terminations.", "The slab is bare and stoichiometric. A learned potential (PET-OMat) chose its cut and starting positions, from which r²SCAN relaxed it, with its middle held. A reconstruction may have been missed, and no other thickness was tried.", "The remaining notes are on the crystal's structure and ground state.", "A real form can lie above another if it is made at high pressure or temperature. DFT can also misrank two forms, as r²SCAN puts rutile above anatase, and hcp Co above bcc.", "r²SCAN can give a metal moments that are too large, or that the real one lacks, and can choose the wrong order.", "r²SCAN's large moments on Mn made several metals' volumes over 5% too large in our tests."], "caution": "The crystal's structure or ground state is in some doubt; see the notes after the results.", "structure": {"cell": {"a": 6.586}, "sites": [["Mn", "8c", 0.0594, 0.0594, 0.0594], ["Mn", "12d", 0.125, 0.1975, 0.4475]], "relaxed_in": "r²SCAN", "starting_structure": "a measured one from the Crystallography Open Database", "slab": {"atoms": 60, "thickness_A": 14.0, "surface_cell": {"a": 6.55, "b": 9.34, "gamma": 90.0}}}, "values": {"mean_surface_energy_J_per_m2": 1.81, "work_function_eV": [3.99, 4.04], "mean_tensile_surface_stress_averaged_over_directions_N_per_m": 0.2, "outer_atoms_move_out_from_slab_middle_A": [{"Mn": -0.02}, {"Mn": -0.03}], "moment_within_spheres_of_topmost_atoms_μB": [{"Mn": 4.2}, {"Mn": 4.07}], "their_moment_within_spheres_in_the_crystal_μB": [{"Mn": 3.75}, {"Mn": 3.75}]}, "measured": ["Measured on Mn (I-43m): work function 3.8 eV (photoelectric).", "Measured on Mn (I-43m): work function 4.08 eV (photoelectric).", "Measured on Mn (I-43m): work function 3.83 eV (recommended value).", "Measured on Mn (I-43m): work function 3.76 eV (photoelectric)."], "ground_state": {"method": "r²SCAN", "program": "dft", "energy_above_hull_meV_per_atom": 21, "magnetic_order": "antiferromagnetic"}, "notes_on_the_results": {"notes": ["Another cut of this face gives 1.84 J/m².", "The remaining notes are on the crystal's structure and ground state.", "Its volume ends 13% larger than in the measured structure from which it began, which is beyond the usual error.", "The crystal lies 21 meV per atom above another structure of this formula, in space group Im-3m.", "A non-collinear magnetic order, of which none was calculated, is likely to be lower.", "In its magnetic order, a distortion strains the crystal by up to 0.9% and shifts atoms by up to 0.04 Å, which is averaged out in the structure that is given."]}, "run_times": {"this_property": ["The learned potential PET-OMat, first guess at the structure, which DFT may not use (20 atoms): 10 s on 4 vCPUs (AMD EPYC).", "The learned potential PET-OMat, screening and relaxations of candidate slabs, 3 runs (at most 96 atoms): from 77 s to 3.4 min (both of those: 1 face) on 16 vCPUs, summing to 7.2 min.", "r²SCAN relaxation in a fixed cell, 6 runs (spin-polarised, cell with vacuum): from 4.4 min (40 atoms, 36 k-points, 7 steps) to 9.5 min (60 atoms, 16 k-points, 7 steps) on 16 vCPUs (AMD EPYC), summing to 36 min.", "r²SCAN single point, 9 runs (spin-polarised): from 2.4 min (20 atoms, 648 k-points) to 13 min (60 atoms, 36 k-points, cell with vacuum) on 16 vCPUs, summing to 51 min.", "Together these used 25 vCPU-hours.", "These runs were for 6 cuts of its faces together."]}}